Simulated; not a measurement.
{"film": "amorphous InGaZnO₄", "defect": "an oxygen vacancy", "method": "Plane-wave PAW DFT in VASP 6.6.1, with the potentials In_d, Ga_d_GW, Zn, O and H, at 450 eV, in a periodic amorphous cell of about 72 metal atoms, made self-consistent at the one k-point (¼, ¼, ¼). Each run begins with a rough one in PBEsol, which in a charged cell gives a BRMIX warning, as it starts from neutral atoms. Every run is a single point at a structure that r²SCAN relaxed in our DFT code, in a cell that a learned potential had quenched. A defect's structure is a minimum from a search about one site. It needn't be the lowest there, nor its charge the stable one. The cell has one defect for about 100 O, and a uniform background cancels any charge. Its O are matched to the perfect film's by the least movement, which also names any vacant site, and a distance from the defect is from the nearest of that site and its H. r²SCAN and LAK are meta-GGAs, and HSE06 is a screened hybrid. A hyperfine coupling, as ESR or ENDOR sees it, is between the cell's one unpaired electron and a nucleus, with the atoms at rest, scalar relativity and no spin–orbit coupling. It has an isotropic (Fermi contact) part and a dipolar one, and its principal values include both. The core's polarisation is included for O, and left out for the metals. The nuclear g-factors are 5.586 for ¹H, −0.758 for ¹⁷O, 1.231 for ¹¹⁵In, 1.344 for ⁶⁹Ga and 0.350 for ⁶⁷Zn, from PySCF's table. An atom's spin is that within its own sphere, so the atoms' spins add up to less than one, and H's small sphere holds only about 37% of a neutral H atom's. The spread is the share of the atoms over which the spin lies, by the participation ratio of their spins' sizes. The pattern's standard deviation is that in field of all the ESR lines together, resolved splittings included, from the couplings of all the cell's In, Ga and H, taken as those isotopes, over all directions, at a g of 2 and in a much greater field. It isn't one line's width, and where one nucleus gives most of it, ESR may see separate lines. In, Ga and Zn count as bonded to O within 2.65, 2.35 and 2.5 Å, and to H within 2.45, 2.2 and 2.25, and H to O within 1.3.", "film's_making": "The film is modelled by 8 cubic, periodic and stoichiometric cells of 168 atoms, with no surface and no hydrogen of their own. A learned potential cooled each from a melt, at 10 K/ps from 1,900 to 700 K, at no pressure. r²SCAN relaxed the cells to zero pressure, though a cube keeps a shear stress of about 1 GPa, and aged them: it put a vacancy (neutral, and +2) or a proton at each O, or a hydride beside each metal atom, relaxed, undid that and relaxed again, and kept any form that was over 0.04 eV lower with no O–O or metal–metal bond. A wider search can still find lower ones. A sputtered or ALD film isn't made so, and its structure may differ.", "known_errors": "Such a form is almost never the stable one, and many sites have none. Of about 2,100, 99% lay over the mean of the two neighbouring charges in HSE06, and a neutral H atom by 1.7 to 3.2 eV. In eight small radicals in r²SCAN, each element's largest principal values were on average within 3% of those of PySCF with all electrons. In another, whose spin lies in a p orbital of O, r²SCAN's isotropic part there was 50% too large, and HSE06's 4%. At a Zn with spin in its d shell, the core's term that is left out can exceed the isotropic coupling. In six defects' cells in r²SCAN, four k-points moved the largest isotropic coupling by at most 3%, though in three the gap closed, so a larger cell, which wasn't tried, might not hold the electron so. LAK's and HSE06's values are at r²SCAN's structure, and would differ at their own. No second code has repeated a film.", "lab_check": "Against the largest principal values at ten nuclei, of interstitial Zn in ZnSe, H in CaF₂, muonium in MgO and the radicals ZnH, GaO and InO, HSE06's median miss was 5%, with eight within 30%, which passes our bars of 15% and three quarters. r²SCAN's was 5%, and LAK's 6%. But the only Ga and In among them, in GaO and InO, were 46 and 68% too small in HSE06, 30 and 44% in r²SCAN, and 10 and 12% in LAK. We found no measured coupling of a vacancy, or in a film.", "series": "Hyperfine couplings: oxygen vacancies in amorphous InGaZnO₄", "cell": {"name": "cell 1, site 119", "atoms_with_no_defect": "In24 Ga24 Zn24 O96", "side_Å": 12.93, "film's_density_g/cm³": 5.84}, "charge": "+1", "metals_about_the_vacant_site_in_the_perfect_film": "In2Ga", "atoms_within_4_Å_of_the_defect_or_described_below,_by_their_numbers_in_this_cell,_xyz_in_Å": "the vacant site: 0.00 0.00 0.00; In 18: 1.93 0.26 0.67; In 14: -0.09 -1.96 1.01; O 105: -0.45 -0.55 2.44; O 131: 0.28 1.58 -2.34; O 88: 1.95 -2.14 0.47; O 99: 0.13 2.85 0.71; O 112: -1.64 -2.48 -0.15; Ga 37: -1.64 2.40 0.79; O 159: -2.22 1.86 -0.87; O 115: 0.47 -2.25 -2.07; In 12: 0.14 -0.37 -3.16; O 82: 2.66 1.71 -0.66; O 80: 1.61 1.16 2.62; Ga 35: -3.06 0.37 -1.69; O 78: -1.93 -0.30 -2.96; O 142: -2.48 1.47 2.08; Ga 38: 2.11 1.67 -2.44; Ga 29: 2.16 -2.70 -1.38; Ga 26: 1.09 2.90 2.28; O 166: 2.23 -0.08 -3.17; Ga 39: -0.94 -3.45 -1.59; Ga 30: 0.60 0.12 3.93; In 22: 2.59 -3.63 1.92; In 6: -2.38 -0.31 3.22", "about_this_form": ["A wider search in r²SCAN has since found a lower form at this site and charge.", "In r²SCAN this form's highest filled level lies over the conduction edge or within 0.6 eV of it, so in a larger cell the band may take its electrons."], "electrons": "one more than O²⁻, OH⁻, H⁻ and H₂ need", "spin's_spread": {"r²SCAN": 0.043, "LAK": 0.039, "HSE06": 0.034}, "atom_with_the_most_spin_in_its_sphere": {"r²SCAN": "In 18", "LAK": "In 18", "HSE06": "In 18"}, "nuclei,_which_are_any_H_and_the_atoms_with_the_most_spin_or_contact_density": [{"nucleus": "¹¹⁵In of atom 18", "neighbours": "O at 2.10, 2.11, 2.17 and 2.41 Å; nearest metal Zn at 2.98 Å", "from_the_defect_Å": 2.06, "in_the_perfect_film": "O at 2.08, 2.09, 2.10, 2.16 and 2.31 Å; nearest metal Zn at 2.97 Å", "moved_from_there_Å": 0.04, "spin_in_s,_p_and_d": {"r²SCAN": "0.144 0.073 -0.002", "LAK": "0.156 0.081 -0.006", "HSE06": "0.172 0.073 0.001"}, "isotropic_coupling_MHz": {"r²SCAN": 4569, "LAK": 4763, "HSE06": 4937}, "principal_values_MHz": {"r²SCAN": [4495, 4496, 4716], "LAK": [4681, 4682, 4927], "HSE06": [4856, 4858, 5098]}}, {"nucleus": "¹⁷O of atom 88", "neighbours_(and_how_many_O_each_metal_has)": "Ga at 1.95 Å (4 O), In at 2.12 Å (4 O), In at 2.18 Å (5 O), In at 2.41 Å (4 O)", "from_the_defect_Å": 2.93, "in_the_perfect_film": "Ga at 1.95 Å (4 O), In at 2.15 Å (5 O), In at 2.20 Å (5 O), In at 2.31 Å (5 O)", "moved_from_there_Å": 0.12, "spin_in_s,_p_and_d": {"r²SCAN": "0.015 0.068 0.000", "LAK": "0.015 0.074 0.000", "HSE06": "0.017 0.069 0.000"}, "isotropic_coupling_MHz": {"r²SCAN": -139, "LAK": -142, "HSE06": -155}, "principal_values_MHz": {"r²SCAN": [-125, -126, -167], "LAK": [-128, -129, -168], "HSE06": [-140, -141, -185]}}, {"nucleus": "¹⁷O of atom 82", "neighbours_(and_how_many_O_each_metal_has)": "Ga at 1.86 Å (4 O), Zn at 1.97 Å (4 O), In at 2.10 Å (4 O)", "from_the_defect_Å": 3.23, "in_the_perfect_film": "Ga at 1.86 Å (4 O), Zn at 1.95 Å (4 O), In at 2.10 Å (5 O)", "moved_from_there_Å": 0.02, "spin_in_s,_p_and_d": {"r²SCAN": "0.005 0.048 0.000", "LAK": "0.005 0.051 0.000", "HSE06": "0.005 0.050 0.000"}, "isotropic_coupling_MHz": {"r²SCAN": -41.3, "LAK": -42.1, "HSE06": -42.0}, "principal_values_MHz": {"r²SCAN": [-31.6, -31.8, -60.4], "LAK": [-32.5, -32.9, -60.9], "HSE06": [-31.8, -32.0, -62.2]}}, {"nucleus": "¹¹⁵In of atom 14", "neighbours": "O at 2.01, 2.03, 2.12 and 2.12 Å; nearest metal In at 3.02 Å", "from_the_defect_Å": 2.21, "in_the_perfect_film": "O at 2.01, 2.05, 2.14, 2.15 and 2.18 Å; nearest metal In at 3.07 Å", "moved_from_there_Å": 0.13, "spin_in_s,_p_and_d": {"r²SCAN": "0.014 0.009 0.006", "LAK": "0.013 0.008 0.006", "HSE06": "0.017 0.010 0.007"}, "isotropic_coupling_MHz": {"r²SCAN": 444, "LAK": 381, "HSE06": 466}, "principal_values_MHz": {"r²SCAN": [426, 428, 480], "LAK": [360, 363, 422], "HSE06": [445, 448, 506]}}, {"nucleus": "¹¹⁵In of atom 22", "neighbours": "O at 2.09, 2.10, 2.18, 2.18 and 2.21 Å; nearest metal Zn at 3.26 Å", "from_the_defect_Å": 4.86, "in_the_perfect_film": "O at 2.10, 2.11, 2.18, 2.20 and 2.20 Å; nearest metal Zn at 3.28 Å", "moved_from_there_Å": 0.05, "spin_in_s,_p_and_d": {"r²SCAN": "0.008 0.004 0.001", "LAK": "0.007 0.004 0.001", "HSE06": "0.008 0.005 0.001"}, "isotropic_coupling_MHz": {"r²SCAN": 259, "LAK": 214, "HSE06": 235}, "principal_values_MHz": {"r²SCAN": [253, 254, 269], "LAK": [209, 209, 226], "HSE06": [229, 230, 247]}}, {"nucleus": "¹¹⁵In of atom 6", "neighbours": "O at 2.08, 2.10, 2.11, 2.17, 2.24 and 2.31 Å; nearest metal Ga at 3.09 Å", "from_the_defect_Å": 4.02, "in_the_perfect_film": "O at 2.07, 2.10, 2.12, 2.17, 2.27 and 2.33 Å; nearest metal Ga at 3.11 Å", "moved_from_there_Å": 0.04, "spin_in_s,_p_and_d": {"r²SCAN": "0.004 0.002 0.001", "LAK": "0.003 0.002 0.001", "HSE06": "0.004 0.002 0.001"}, "isotropic_coupling_MHz": {"r²SCAN": 105, "LAK": 89, "HSE06": 95}, "principal_values_MHz": {"r²SCAN": [103, 103, 110], "LAK": [86, 87, 94], "HSE06": [93, 93, 100]}}], "ESR_pattern's_standard_deviation_mT": {"whole": {"r²SCAN": 472.1, "LAK": 491.1, "HSE06": 509.7}, "without_the_nucleus_that_adds_most": {"r²SCAN": 54.8, "LAK": 46.4, "HSE06": 54.9}}, "run_times": ["r²SCAN single point with spin, and hyperfine couplings, in VASP (167 atoms): 2,529 s on 16 vCPUs (Intel Xeon).", "LAK single point with spin, and hyperfine couplings, in VASP (167 atoms): 1,979 s on 16 vCPUs (AMD EPYC).", "HSE06 single point with spin, and hyperfine couplings, in VASP (167 atoms): 2,878 s on 32 vCPUs (Intel Xeon)."]}